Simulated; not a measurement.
{"formula": "SrVSeO6", "space_group": "P-31c", "property": "lattice thermal conductivity", "of": {"temperature_K": 600}, "method": {"name": "the phonons' Boltzmann equation with three-phonon, four-phonon and isotope scattering but none by spins, and wave-like tunnelling between branches, on forces from r²SCAN", "program": "The DFT code, phono3py 4.13 and FourPhonon 1.3, with our own scripts for the force constants", "known_error": "In our test of r²SCAN near 300 K on 7 crystals with such strongly damped phonons, it was typically a factor of 1.4 from the measured value, and mostly too low. None of those was a metal or a magnet, or held hydrogen."}, "notes": ["The crystal is taken as perfectly ordered, and any mixing of its elements on one kind of site, as in a solid solution, would usually lower the conductivity, and greatly if their masses differ widely.", "The conductivity is a mean over directions, for the perfect lattice as it is at 0 K, whether or not that survives to this temperature.", "The force constants were fitted to the forces in 40 randomly displaced supercells, with Born charges found by perturbation theory with PBEsol+U, on the crystal as relaxed in that, with a U of 2.4 eV on V.", "The strongest bonds set the cubic forces' share, which says little of a loosely held atom.", "The carriers' medians are weighted by the heat that each mode carries, and that of the free path needn't be the product of the other two. These medians follow whichever modes still carry the heat, so more scattering can raise them.", "Branches are counted from the lowest at each wavevector.", "The phonons' mesh has 405 wavevectors, and a listed mode's share of the heat is that of all its equivalent wavevectors together. The modes nearest Γ also stand for the longer waves that the mesh misses, so their shares, and those of the lowest frequencies, depend on the mesh.", "Tunnelling between branches is in the conductivity, and is left out of the shares of the heat and of the medians.", "The heat capacity and the diffusivity too are the vibrations' alone.", "Wavevectors q are in the reciprocal axes of the conventional cell.", "The remaining notes are on the crystal's structure and ground state.", "r²SCAN can choose the wrong magnetic order, or give one to a crystal that really has none."], "caution": "Some of these results are doubtful; see the notes after them.", "values": {"conductivity_W_per_m_K": 2.5, "conductivity_by_axis_W_per_m_K": {"a": 2.9, "b": 2.9, "c": 1.8}, "isotopically_pure_conductivity_W_per_m_K": 2.5, "conductivity_in_100_nm_grains_W_per_m_K": 2.2, "conductivity_by_axis_within_one_100_nm_grain_W_per_m_K": {"a": 2.6, "b": 2.6, "c": 1.4}, "frequency_below_which_heat_is_carried_in_100_nm_grains_cm-1": {"50%": 70, "90%": 206}, "percent_of_heat_by_the_lowest_three_branches_in_100_nm_grains": 53, "lattice_thermal_diffusivity_mm2_per_s": 0.85, "isochoric_heat_capacity_MJ_per_m3_K": 2.97, "heat_carriers": {"median_free_path_nm": 9.3, "median_speed_km_per_s": 3.2, "median_lifetime_ps": 2.7, "percent_of_heat_capacity_that_carries_half_the_heat": 1.0}, "frequency_below_which_heat_is_carried_cm-1": {"50%": 69, "90%": 188}, "percent_of_heat_by_frequency_cm-1": {"0 to 50": 24, "50 to 100": 52, "100 to 150": 9, "150 to 200": 7, "200 to 250": 1, "250 to 300": 1, "300 to 350": 0, "350 to 400": 1, "400 to 450": 1, "over 450": 5}, "percent_of_heat_by_branch": {"1": 18, "2": 19, "3": 21, "4": 12, "5": 7, "6": 2, "7 to 54": 22}, "modes_that_carry_the_most_heat": [{"branch": 3, "at": "q = (1/9, 0, 0)", "equivalent_wavevectors": 6, "frequency_cm-1": 63, "speed_km_per_s": 7.0, "lifetime_ps": 5.8, "percent_of_heat": 8.0}, {"branch": 4, "at": "q = (1/9, 0, 1/5)", "equivalent_wavevectors": 12, "frequency_cm-1": 69, "speed_km_per_s": 6.5, "lifetime_ps": 3.6, "percent_of_heat": 6.8}, {"branch": 3, "at": "q = (0, 0, 1/5)", "equivalent_wavevectors": 2, "frequency_cm-1": 33, "speed_km_per_s": 5.2, "lifetime_ps": 36, "percent_of_heat": 6.5}, {"branch": 2, "at": "q = (1/9, 0, 1/5)", "equivalent_wavevectors": 12, "frequency_cm-1": 38, "speed_km_per_s": 3.9, "lifetime_ps": 6.1, "percent_of_heat": 4.1}, {"branch": 1, "at": "q = (1/9, 0, 1/5)", "equivalent_wavevectors": 12, "frequency_cm-1": 33, "speed_km_per_s": 3.6, "lifetime_ps": 6.8, "percent_of_heat": 4.0}, {"branch": 5, "at": "q = (1/9, 0, 2/5)", "equivalent_wavevectors": 12, "frequency_cm-1": 82, "speed_km_per_s": 5.3, "lifetime_ps": 2.5, "percent_of_heat": 2.4}, {"branch": 2, "at": "q = (1/9, 0, 2/5)", "equivalent_wavevectors": 12, "frequency_cm-1": 53, "speed_km_per_s": 3.2, "lifetime_ps": 6.4, "percent_of_heat": 2.3}, {"branch": 1, "at": "q = (1/9, 0, 2/5)", "equivalent_wavevectors": 12, "frequency_cm-1": 44, "speed_km_per_s": 3.6, "lifetime_ps": 4.5, "percent_of_heat": 2.1}], "heat_capacity_weighted_anharmonic_linewidth_percent_of_frequency": 7.5, "cubic_forces_at_classical_thermal_displacements_percent_of_harmonic": 19, "four_phonon_percent_of_heat_carrying_phonons_scattering": 7, "tunnelling_percent_of_conductivity": 26}, "structure": {"cell": {"a": 4.994, "c": 10.672}, "sites": [["Sr", "2b", 0, 0, 0], ["V", "2c", "1/3", "2/3", 0.25], ["Se", "2d", "2/3", "1/3", 0.25], ["O", "12i", 0.0154, 0.3994, 0.6518]], "relaxed_in": "r²SCAN", "starting_structure": "a calculated one from the Alexandria database"}, "ground_state": {"method": "r²SCAN", "program": "dft", "energy_above_hull_meV_per_atom": 147, "magnetic_order": "antiferromagnetic"}, "notes_on_the_results": {"notes": ["The forces are those of the antiferromagnetic state that was calculated, at 0 K. Its spins then have less symmetry than the crystal, so the fit averages the force constants over their domains, and misses the harmonic forces by 2.3%. Heat that the spins carry is left out, and so is their scattering of phonons. That scattering would lower the lattice's part, above all where the spins are disordered. In our test at 300 K, MnF₂, MnO and MnTe, and NiO and Fe₂O₃ with a U, came out at 0.7 to 1.4 times their measured conductivities, but Cr₂O₃ at 3.4 times.", "The conductivity would be 6% higher without four-phonon scattering, and unchanged in the relaxation-time approximation.", "Our own correction for the longest sound waves, which phono3py's mesh samples poorly, gives 10% of the conductivity.", "The grains' walls are taken to scatter every phonon. The conductivity in grains includes 0.65 W/(m K) of tunnelling, which was calculated again with the walls' scattering added to the modes' widths. The values by axis within one grain include tunnelling.", "Tunnelling isn't calculated again for the mean values without four-phonon scattering and with one isotope of each element, but is held at 0.65 W/(m K).", "By the fitted force constants, the lowest optical mode at Γ is 72 cm⁻¹, moving the atoms mostly perpendicular to c, with 43% of its kinetic energy on O, 35% on Se and 22% on V; and the lowest mode of the waves that double the cell, at A, is 45 cm⁻¹, moving the atoms mostly perpendicular to c, with 32% of its kinetic energy on O, 26% on Se, 25% on Sr and 17% on V. A mode can be low because its atoms are heavy, so these shares needn't show which atom is held most loosely.", "At 600 K its phonons are strongly damped. Heat then also shifts their frequencies, which is left out, and can change the value by a third or more.", "A separate calculation of its harmonic spectrum, by frozen waves, found no imaginary mode at its own wavevectors.", "The remaining notes are on the crystal's structure and ground state.", "Without a U, the gap in r²SCAN of a compound with moments on an open d shell can be several times too narrow."]}, "run_times": {"this_property": ["Drawing of randomly displaced supercells: 2 s on 4 vCPUs (AMD EPYC).", "r²SCAN single point, 44 runs (spin-polarised): from 49 s (108 atoms, 2×2×2 k-mesh) to 5.5 min (180 atoms, 9 k-points) on 16 vCPUs, summing to 78 min.", "PBEsol+U single point, 2 runs (36 atoms, 24 k-points, spin-polarised): 23 to 24 s each on 4 vCPUs (AMD EPYC).", "PBEsol+U single point (36 atoms, 90 k-points, spin-polarised): 25 s on 16 vCPUs (AMD EPYC).", "PBEsol+U search for the lowest filling of the orbitals (36 atoms, 6 k-points, spin-polarised, light settings): 24 s on 4 vCPUs (AMD EPYC).", "PBEsol+U relaxation (36 atoms, 24 k-points, spin-polarised, 6 steps): 18 s on 16 vCPUs (AMD EPYC).", "PBEsol+U single point with band energies, 3 runs (36 atoms, 90 k-points, spin-polarised): from 37 s (bands at 17 k-points) to 75 s (bands at 79 k-points) on 16 vCPUs (AMD EPYC), summing to 2.8 min.", "PBEsol+U DFPT permittivity and Born charges with their ground state (36 atoms, 60 k-points, further k-points of its own for the field's response, spin-polarised): 3.5 min on 16 vCPUs (AMD EPYC).", "phono3py and FourPhonon, phonon Boltzmann transport with three-phonon scattering and randomly sampled four-phonon processes, after a fit of force constants to given forces (18 atoms, 405 three-phonon q-points): 3.6 min on 16 vCPUs (Intel Xeon).", "Together these used 24 vCPU-hours."]}}